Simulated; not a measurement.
{"formula": "Sr4SbAsO", "space_group": "I4mm", "property": "phonon spectrum", "method": {"name": "harmonic phonons by finite displacements in r²SCAN+rVV10", "program": "The DFT code for the forces and phonopy 4.13 for the interpolation, with our own scripts for the force constants and sums", "known_error": "In our tests of r²SCAN on insulators without moments, the highest optical frequency at Γ, without any longitudinal shift, was typically 1.3% from the measured one (91 crystals) and the entropy at 298 K 1.2% (62), with nine in ten within about 6 and 4%, but one soft polar mode was 30% too low."}, "notes": ["The force constants are from frozen waves at 4 distinct wavevectors, on a superlattice that is at least 9 Å across.", "The LO–TO splitting is from Born charges and ε∞ found by perturbation theory with r²SCAN.", "The optical frequencies at Γ are without the shift of the longitudinal modes.", "On a superlattice under 10 Å across the displacements may be off by 5% or more, since it has few of the long waves on which they rest.", "The sums over the modes are given whether or not the crystal survives to each temperature, and leave out anharmonicity and thermal expansion.", "An instability between the calculated wavevectors could be missed, as could a weak one to a uniform strain.", "The Debye temperature is that of a Debye spectrum with the same mean frequency, and can lie far from the usual one, which rests on the sound waves.", "The dispersion's lines are in the reciprocal axes of the conventional cell, and run from Γ up to the wave that doubles the primitive cell. A point with * is interpolated, which is least sure for the lowest branches, and can make a real mode imaginary. At ζ = 0 the longitudinal modes have their shift for that direction. On a superlattice under 10 Å across, a low mode with * can be off by half or more, as one was in our test of HfVGe.", "Wavevectors q are in the reciprocal axes of the conventional cell.", "The values leave out spin–orbit coupling.", "The remaining notes are on the crystal's structure and ground state.", "The gap in r²SCAN+rVV10 is typically 20 to 30% too narrow, by our tests.", "With spin–orbit coupling a gap in r²SCAN+rVV10 is usually too narrow, so it needn't be nearer the real one than the gap without."], "values": {"has_imaginary_modes": false, "highest_frequency_cm-1": 424, "optical_frequencies_at_gamma_cm-1": [73, 73, 76, 76, 87, 99, 99, 100, 108, 108, 127, 151, 162, 162, 167, 274, 331, 331], "highest_longitudinal_frequency_at_gamma_cm-1": 369, "frequencies_at_zone_boundary_cm-1": {"q = (0, 0, 1)": [38, 38, 56, 56, 71, 82, 82, 86, 87, 99, 99, 107, 107, 124, 163, 163, 164, 183, 307, 331, 331], "q = (1/2, 1/2, 0)": [45, 53, 57, 81, 81, 83, 95, 98, 103, 114, 115, 119, 125, 126, 136, 146, 173, 237, 253, 414, 414], "q = (1/2, 0, 1/2)": [56, 65, 66, 76, 78, 82, 94, 97, 102, 112, 121, 123, 136, 140, 141, 148, 155, 201, 252, 338, 424]}, "dispersion_cm-1": {"(ζ, 0, 0)": {"ζ = 0": [0, 0, 0, 73, 76, 76, 81, 87, 99, 99, 100, 108, 127, 140, 151, 162, 167, 172, 274, 331, 369], "ζ = 1/4*": [42, 43, 63, 73, 73, 81, 84, 94, 95, 107, 111, 112, 127, 145, 154, 155, 161, 185, 262, 334, 398], "ζ = 1/2*": [56, 65, 67, 76, 78, 82, 94, 97, 101, 111, 120, 123, 136, 141, 142, 149, 152, 201, 252, 338, 424], "ζ = 3/4*": [49, 54, 57, 63, 84, 84, 89, 94, 95, 102, 104, 112, 125, 135, 155, 157, 165, 184, 274, 334, 387], "ζ = 1": [38, 38, 56, 56, 71, 82, 82, 86, 87, 99, 99, 107, 107, 124, 163, 163, 164, 183, 307, 331, 331]}, "(ζ, ζ, 0)": {"ζ = 0": [0, 0, 0, 73, 76, 76, 81, 87, 99, 99, 100, 108, 127, 140, 151, 162, 167, 172, 274, 331, 369], "ζ = 1/8*": [30, 31, 52, 70, 73, 79, 87, 90, 96, 105, 106, 110, 126, 142, 152, 159, 163, 180, 268, 342, 378], "ζ = 1/4*": [51, 52, 67, 69, 80, 85, 88, 93, 103, 108, 112, 117, 125, 142, 148, 155, 160, 202, 257, 371, 395], "ζ = 3/8*": [49, 52, 66, 79, 79, 84, 96, 96, 100, 110, 116, 123, 123, 134, 139, 148, 168, 227, 252, 401, 409], "ζ = 1/2": [45, 53, 57, 81, 81, 83, 95, 98, 103, 114, 115, 119, 125, 126, 136, 146, 173, 237, 253, 414, 414]}, "(0, 0, ζ)": {"ζ = 0": [0, 0, 0, 73, 73, 76, 76, 87, 99, 99, 104, 108, 108, 135, 161, 162, 162, 184, 309, 331, 331], "ζ = 1/4*": [12, 12, 21, 69, 69, 78, 78, 87, 99, 99, 104, 108, 108, 132, 162, 162, 163, 184, 309, 331, 331], "ζ = 1/2*": [24, 24, 41, 64, 64, 80, 80, 87, 99, 99, 102, 108, 108, 126, 162, 162, 164, 183, 308, 331, 331], "ζ = 3/4*": [33, 33, 59, 59, 60, 81, 81, 87, 95, 99, 99, 107, 107, 124, 163, 163, 164, 183, 307, 331, 331], "ζ = 1": [38, 38, 56, 56, 71, 82, 82, 86, 87, 99, 99, 107, 107, 124, 163, 163, 164, 183, 307, 331, 331]}}, "density_of_states": {"bin_width_cm-1": 25, "percent_of_modes": [0, 4, 15, 21, 19, 12, 10, 2, 2, 1, 4, 0, 0, 2, 2, 2, 4]}, "mean_frequency_cm-1": 141, "mean_frequency_by_element_cm-1": {"Sr": 113, "Sb": 95, "As": 116, "O": 327}, "debye_temperature_of_the_mean_frequency_K": 271, "widest_gap_cm-1": 22, "branch_groups": [{"branches": 18, "range_cm-1": [0, 237], "kinetic_energy_percent": {"Sr": 66, "As": 17, "Sb": 17}}, {"branches": 1, "range_cm-1": [252, 309], "kinetic_energy_percent": {"O": 89}}, {"branches": 2, "range_cm-1": [331, 424], "kinetic_energy_percent": {"O": 95}}], "zero_point_energy_meV_per_atom": 26.3, "vibrational_free_energy_meV_per_atom": {"50 K": 25, "100 K": 20, "200 K": -5, "298 K": -40, "600 K": -193, "1000 K": -455}, "vibrational_entropy_J_per_K_mol_atoms": {"50 K": 5.8, "100 K": 15.9, "200 K": 30.1, "298 K": 39.4, "600 K": 56.3, "1000 K": 68.9}, "isochoric_heat_capacity_J_per_K_mol_atoms": {"50 K": 10.7, "100 K": 18.0, "200 K": 22.4, "298 K": 23.7, "600 K": 24.6, "1000 K": 24.8}, "isochoric_specific_heat_at_298_K_J_per_g_K": 0.294, "mean_on_site_force_constant_N_per_m": {"Sr": 79, "Sb": 70, "As": 65, "O": 107}, "rms_displacement_along_one_axis_at_298_K_Å": {"Sr": 0.11, "Sb": 0.095, "As": 0.1, "O": 0.098}, "rms_displacement_along_one_axis_at_0_K_Å": {"Sr": 0.046, "Sb": 0.04, "As": 0.046, "O": 0.061}, "rms_displacement_by_axis_at_298_K_Å": {"Sr": {"c": 0.11, "perpendicular to c": 0.11}, "Sb": {"c": 0.086, "perpendicular to c": 0.1}, "As": {"c": 0.091, "perpendicular to c": 0.105}, "O": {"c": 0.123, "perpendicular to c": 0.083}}}, "structure": {"cell": {"a": 4.871, "c": 17.063}, "sites": [["Sr", "2a", 0, 0, 0], ["Sr", "2a", 0, 0, 0.3498], ["Sr", "4b", 0, 0.5, 0.1608], ["Sb", "2a", 0, 0, 0.8039], ["As", "2a", 0, 0, 0.5317], ["O", "2a", 0, 0, 0.1465]], "relaxed_in": "r²SCAN+rVV10", "starting_structure": "a calculated one, made by putting other elements into a structure from the Materials Project or the Crystallography Open Database and relaxing it with the learned potential PET-OMat"}, "ground_state": {"method": "r²SCAN+rVV10", "program": "dft", "energy_above_hull_meV_per_atom": 0, "magnetic_order": "none"}, "notes_on_the_results": {"notes": ["The zone's boundary is listed only where a wave doubles the cell. The softest mode there has 57% of its kinetic energy on Sr, 24% on Sb and 15% on As, and moves the atoms mostly perpendicular to c. Sr moves furthest."]}, "run_times": {"this_property": ["r²SCAN+rVV10 single point (7 atoms, 200 k-points): 23 s on 4 vCPUs (AMD EPYC).", "r²SCAN+rVV10 single point, 39 runs: from 12 s (7 atoms, 200 k-points) to 31 s (14 atoms, 100 k-points) on 16 vCPUs (AMD EPYC), summing to 13 min.", "r²SCAN DFPT permittivity and Born charges with their ground state (7 atoms, 72 k-points, 486-point k-mesh for the density and further k-points of its own for the field's response): 2.5 min on 4 vCPUs (AMD EPYC).", "phonopy, phonon spectrum and thermal properties from given force constants (7 atoms): 2 s on 4 vCPUs (AMD EPYC).", "phonopy, phonon density of states from given force constants (7 atoms): 2 s on 4 vCPUs (AMD EPYC).", "phonopy, phonon dispersion from given force constants (7 atoms): 2 s on 4 vCPUs (AMD EPYC).", "Together these used 3.7 vCPU-hours."]}}